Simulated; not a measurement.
{"formula": "K3SmGa3B12S12I", "space_group": "P6_322", "property": "the gap in a hybrid that is tuned to an exact condition in this crystal", "method": {"name": "an optimally tuned hybrid, starting from the crystal as relaxed in r²SCAN", "program": "Our DFT code; Quantum ESPRESSO 7.5 and the patched development version 8.0dev_s227 for the tuning; Wannier90 4.0.3", "run_in": "an optimally tuned hybrid", "in_general": "It is a PBE-based variant of Wing et al.'s hybrid (arXiv:2012.03278). Exact exchange has a share 1/ε∞ at long range. At short range it is tuned until removing an electron from a valence Wannier function costs its level's depth. Elements beyond Ni bring spin–orbit coupling. On 16 simple solids' measured cells, ours missed measured gaps by 0.13 eV on average, 0.4 at worst, allowing for omitted zero-point motion. Quantum ESPRESSO gives the energies, Wannier90 the function, pydefect the images' term and our DFT code the bands. Our own scripts find the share and the function's level and spread, and take spin–orbit coupling and off-mesh edges from a simpler hybrid.", "caveats": ["With r²SCAN's permittivity in place of a hybrid's, this version's gaps lay 0.1 eV under the published method's on average in 16 solids, and 0.3 eV under at most.", "Our PAW files hold the 4f electrons of Sm in the core, as those of a trivalent ion, so its 4f moments and levels are left out unless a method treats that shell by name."]}, "notes": ["The crystal as relaxed in r²SCAN was calculated, with no atom moved, in a hybrid based on PBE whose share of exact exchange changes smoothly with the distance between electrons, from one value to another, and is half-way at 1.3 Å. That distance, set by a range parameter of 0.2 per bohr, is held fixed. Quantum ESPRESSO and Wannier90 tuned the share, and our DFT code gave the bands.", "The 4f electrons of Sm are held in the core, so this is the gap between the other bands, and any 4f level inside it is missed. The hybrid's stated error wasn't measured on such crystals.", "Our DFT code can't include spin–orbit coupling with that core, and with I present the coupling may narrow the gap, by anything from next to nothing to some tenths of an eV or more."], "values": {"band_gap_by_the_optimally_tuned_hybrid_in_eV": 4.36, "excess_of_the_least_direct_gap_over_the_band_gap_by_the_optimally_tuned_hybrid_in_eV": 0, "tuned_share_of_exact_exchange_at_short_range_in_%": 33.1, "spread_of_the_Wannier_function_that_it's_tuned_on_in_Å²": 2.25}, "structure": {"cell": {"a": 12.94, "c": 9.311}, "sites": [["K", "6g", 0.782, 0, 0], ["Sm", "2c", "1/3", "2/3", 0.25], ["Ga", "6g", 0.4601, 0, 0], ["B", "12i", 0.2047, 0.5365, 0.7842], ["B", "12i", 0.2527, 0.5889, 0.6064], ["S", "12i", 0.0671, 0.3936, 0.8212], ["S", "12i", 0.1589, 0.5072, 0.447], ["I", "2b", 0, 0, 0.25]], "relaxed_in": "r²SCAN", "starting_structure": "a measured one from the Crystallography Open Database"}, "notes_on_the_results": {"notes": ["At long range the share is 24.5%, the inverse of the electronic permittivity, which by perturbation theory in r²SCAN is 4.08, the mean of the principal values 3.95, 3.95 and 4.35.", "The share at short range was tuned on a Wannier function of the topmost isolated valence bands (40 per formula unit). Of the functions nearest to S, which make up 68% of the levels near the valence top, it had the highest mean level in a first trial. Its centre is at S, and its spread is 2.25 Å².", "In exact theory, taking an electron out of the highest filled level costs just that level's depth. A solid's bands are too spread out to show whether a hybrid obeys this, so it is asked of the function. In a cell of 64 atoms, with 0.44 eV added for the hole's periodic images, taking the electron out cost 0.07 eV more than the depth at a share of 30%, and 0.02 eV less than the depth at a share of 34%. A straight line through those gives the tuned share, 33.1%. An error of a tenth in the images' term would move that by 2.1 points.", "Band gap in the tuned hybrid, without spin–orbit coupling: 4.36 eV, direct, at Γ."]}, "run_times": {"this_calculation": ["Our DFT code, r²SCAN DFPT permittivity and Born charges with their ground state (64 atoms, 3×3×3 k-mesh, 4×4×4 k-mesh for the field's response in a reduced basis): 19 min on 32 vCPUs (AMD EPYC).", "pydefect, image-charge correction: 2 s on 4 vCPUs (Intel Xeon).", "Our DFT code, PBE-based global hybrid single point with band energies (64 atoms, 2×2×2 k-mesh, bands at 3 k-points): 35 min on 32 vCPUs (Intel Xeon).", "Our DFT code, range-separated hybrid single point (64 atoms, 2×2×2 k-mesh): 4.3 min on 32 vCPUs (AMD EPYC)."]}}